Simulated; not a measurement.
{"formula": "TiNbGe", "space_group": "I4/mmm", "property": "plasma frequency and Fermi velocity", "method": {"name": "r²SCAN", "program": "The DFT code and BoltzTraP2 26.3.1", "known_error": "In our tests on 28 metals, its plasma frequencies missed the measured ones by 13% in the median and were mostly too high, most of all in the magnets Fe and FeSn, at 1.7 and 2.6 times the measured."}, "notes": ["BoltzTraP2 interpolated the bands from 525 irreducible k-points. The sums over the Fermi surface are at 300 K, without spin–orbit coupling. The plasma frequency is Drude's, unscreened. All electrons are taken to have one mean free path λ, which isn't calculated. Correlations that make electrons heavier are left out."], "structure": {"cell": {"a": 3.775, "c": 14.279}, "sites": [["Ti", "4e", 0, 0, 0.1742], ["Nb", "4c", 0, 0.5, 0], ["Ge", "4e", 0, 0, 0.3566]], "relaxed_in": "r²SCAN", "starting_structure": "a calculated one from the Alexandria database"}, "values": {"plasma_frequency_eV": 4.21, "rms_fermi_velocity_1e5_m_per_s": 4.61, "resistivity_times_mean_free_path_1e-16_ohm_m2": 13.4, "lowest_plasma_frequency_eV": 3.65, "highest_plasma_frequency_eV": 4.46, "resistivity_times_mean_free_path_along_best_axis_1e-16_ohm_m2": 12.3, "resistivity_times_mean_free_path_along_worst_axis_1e-16_ohm_m2": 16.0}, "ground_state": {"method": "r²SCAN", "program": "dft", "energy_above_hull_meV_per_atom": 46, "magnetic_order": "none"}, "notes_on_the_results": {"notes": ["The plasma frequency is 4.46 eV in the ab plane and 3.65 along c, with a root mean square of 4.21. On their own k-mesh, these sums have 0.54 states per eV and atom at the Fermi level.", "The resistivity times λ is 12.3 × 10⁻¹⁶ Ω m² in the ab plane and 16.0 along c, with a harmonic mean of 13.4.", "The remaining notes are on the crystal's structure and ground state.", "The crystal lies 46 meV per atom above another structure of this formula, one from OQMD in space group P-62m."]}, "run_times": {"this_property": ["r²SCAN single point with band energies, 4 runs (6 atoms, 512 k-points): from 14 s (bands at 87 k-points) to 38 s (bands at 320 k-points) on 4 vCPUs (Intel Xeon), summing to 1.7 min.", "r²SCAN single point with band energies (6 atoms, 512 k-points, bands at 525 k-points): 6 s on 16 vCPUs (AMD EPYC).", "BoltzTraP2, band interpolation and Boltzmann transport, 3 runs (6 atoms, 5 bands): from 4 s (87 irreducible k-points) to 8 s (525 irreducible k-points) on 4 vCPUs (AMD EPYC), summing to 16 s.", "Together these used 9.3 vCPU-minutes."]}}